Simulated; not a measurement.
{"formula": "AgAlSi2O6", "space_group": "C2/c", "property": "core-level binding energy in X-ray photoemission", "of": {"line": "Ag 3d5/2"}, "method": {"name": "HSE06 without the valence electrons' spin–orbit coupling, with a core electron taken out of one atom in a supercell of 60 atoms, and the valence electrons relaxed (ΔSCF)", "program": "dft", "known_error": "In our tests without moments, this calculation in HSE06 put 15 measured lines of elements past Ti too low by 0.4 to 2.8 eV, so only differences between one element's crystals should be set against measurements."}, "notes": ["The hole leaves the supercell charged. The DFT code adds 0.82 eV for its periodic images, with the electrons' permittivity of 2.7 to 2.8 that it gives in r²SCAN.", "Counted from the valence band's top, an energy tells as much of that top as of the atom's charge, and a spectrum that is counted from the Fermi level would lie higher.", "The energies are the calculation's own, with no measured line to set their scale. In the supercell, the DFT code's search for a lower state of the electrons was off. Satellites, vibrations and surfaces are left out.", "The remaining notes are on the crystal's structure and ground state.", "r²SCAN puts Cu's and Ag's filled d levels too high, so such a compound's gap is typically 0.8 to 1.5 eV too narrow, and can close."], "structure": {"cell": {"a": 9.943, "b": 10.891, "c": 5.254, "beta": 113.27}, "sites": [["Ag", "4e", 0, 0.093, 0.25], ["Al", "4e", 0, 0.7737, 0.25], ["Si", "8f", 0.2013, 0.4184, 0.1791], ["O", "8f", 0.0925, 0.3061, 0.0517], ["O", "8f", 0.1272, 0.125, 0.7018], ["O", "8f", 0.1775, 0.4773, 0.4426]], "relaxed_in": "r²SCAN", "starting_structure": "a calculated one from the Alexandria database"}, "values": {"binding_energy_from_the_valence_band_top_eV": 364.57, "counted_from": "the valence band's top"}, "ground_state": {"method": "r²SCAN", "program": "dft", "energy_above_hull_meV_per_atom": 45, "magnetic_order": "none"}, "notes_on_the_results": {"notes": ["The same calculation in plain r²SCAN gives 367.61 eV. Part of that difference is the core's own, and alike in all of the element's crystals."]}, "run_times": {"this_property": ["HSE06 single point (20 atoms, 18 k-points): 14 s on 16 vCPUs (Intel Xeon).", "r²SCAN DFPT permittivity and Born charges with their ground state (20 atoms, 80 k-points, further k-points of its own for the field's response): 33 s on 16 vCPUs (Intel Xeon).", "pydefect, image-charge correction: 2 s on 4 vCPUs (AMD EPYC).", "HSE06 ΔSCF core-level binding energy from a ground state and a spin-polarised core-hole run (60 atoms, 6 k-points): 15 min on 16 vCPUs (Intel Xeon).", "r²SCAN single point (20 atoms, 18 k-points): 5 s on 4 vCPUs (AMD EPYC).", "r²SCAN ΔSCF core-level binding energy from a ground state and a spin-polarised core-hole run (60 atoms, 6 k-points): 35 s on 16 vCPUs (AMD EPYC).", "Together these used 4.4 vCPU-hours."]}}